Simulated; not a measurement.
{"series": "Core levels after adsorption of SiMe3Cl on hydroxylated HfO₂", "what_changes": "its form and face", "about": "These values are gathered from the members' own records, and the series may have further members that aren't given here. A pair of members is compared in the methods that have both. The methods disagree on it if two put it in opposite orders, each by more than any stated margin, and it's otherwise too close to tell if one is within that margin. Signs are counted likewise. A percentage is null where the mean size is within the margin. Agreement between methods doesn't show that they're right.", "quantities": [{"quantity": "Si 2p3/2 binding energy from the clean face's vacuum level, in eV", "methods_and_checks": ["Plane-wave PAW DFT in VASP 6.6.1, as the difference of total energies with and without a core hole, corrected on a surface for the hole's periodic images. Each functional takes the same structure, which r²SCAN+rVV10 in our DFT code relaxed, mostly from a learned potential's proposal. Each element's binding energies are tied to one measured line, so the functionals' agreement on their size shows little, and it's their changes between members that test them. The runs have a frozen core, and on our test molecules r²SCAN's 2p shifts of Al, Si, P and S were on average 6 to 7% larger than all-electron PySCF's, by up to 0.6 eV, and some metals' were off by as large a share or more. A small shift whose initial- and final-state parts nearly cancel can be off by a larger one. A member with unlike atoms of an element gives the sort that its note names. Unless the quantity names an element, that atom can be of another element from one member to the next, as the one that binds comes first. Outside metals each face has its own zero, its vacuum level, so a change of binding energy between faces includes that of their potentials, and spectra wouldn't show it as it stands. Members can differ in their site and coverage, and their own records have the known errors."], "members": [{"member": "hydroxylated monoclinic HfO₂(-111), with 2.3 terminal OH and 2.3 bridging OH per nm²", "note": "2p3/2 of Si in SiMe3Cl, bonded to 3 C and Cl; its sort is unchecked against measurements", "r²SCAN": 106.77, "HSE06": 106.82, "PBEsol": 106.68}, {"member": "amorphous HfO₂ with 6.7 OH per nm²", "note": "2p3/2 of Si in SiMe3Cl, bonded to 3 C and Cl; its sort is unchecked against measurements", "r²SCAN": 106.22, "HSE06": 106.27, "PBEsol": 106.12}], "agreement": {"margin": 0.1, "all methods": {"on_each_member's_sign": {"agree": 2, "disagree": 0}, "on_each_pair's_order": {"agree": 1, "disagree": 0}}, "HSE06 against r²SCAN": {"on_each_member's_sign": {"agree": 2, "disagree": 0}, "on_each_pair's_order": {"agree": 1, "disagree": 0}, "mean_difference": 0.05, "mean_absolute_difference_as_percent_of_the_mean_size": 0.0, "mean_absolute_difference_in_changes_between_members_as_percent_of_their_mean_size": 0.0}, "PBEsol against r²SCAN": {"on_each_member's_sign": {"agree": 2, "disagree": 0}, "on_each_pair's_order": {"agree": 1, "disagree": 0}, "mean_difference": -0.095, "mean_absolute_difference_as_percent_of_the_mean_size": 0.1, "mean_absolute_difference_in_changes_between_members_as_percent_of_their_mean_size": 1.8}}}, {"quantity": "shift from free SiMe3Cl's Si bonded to 3 C and Cl, in eV", "methods_and_checks": ["Plane-wave PAW DFT in VASP 6.6.1, as the difference of total energies with and without a core hole, corrected on a surface for the hole's periodic images. Each functional takes the same structure, which r²SCAN+rVV10 in our DFT code relaxed, mostly from a learned potential's proposal. Each element's binding energies are tied to one measured line, so the functionals' agreement on their size shows little, and it's their changes between members that test them. The runs have a frozen core, and on our test molecules r²SCAN's 2p shifts of Al, Si, P and S were on average 6 to 7% larger than all-electron PySCF's, by up to 0.6 eV, and some metals' were off by as large a share or more. A small shift whose initial- and final-state parts nearly cancel can be off by a larger one. A member with unlike atoms of an element gives the sort that its note names. Unless the quantity names an element, that atom can be of another element from one member to the next, as the one that binds comes first. Outside metals each face has its own zero, its vacuum level, so a change of binding energy between faces includes that of their potentials, and spectra wouldn't show it as it stands. Members can differ in their site and coverage, and their own records have the known errors."], "members": [{"member": "hydroxylated monoclinic HfO₂(-111), with 2.3 terminal OH and 2.3 bridging OH per nm²", "note": "2p3/2 of Si in SiMe3Cl, bonded to 3 C and Cl; counted from free SiMe3Cl's Si bonded to 3 C and Cl; its sort is unchecked against measurements", "r²SCAN": -0.15, "HSE06": -0.13, "PBEsol": -0.21}, {"member": "amorphous HfO₂ with 6.7 OH per nm²", "note": "2p3/2 of Si in SiMe3Cl, bonded to 3 C and Cl; counted from free SiMe3Cl's Si bonded to 3 C and Cl; its sort is unchecked against measurements", "r²SCAN": -0.7, "HSE06": -0.68, "PBEsol": -0.78}], "agreement": {"margin": 0.1, "all methods": {"on_each_member's_sign": {"agree": 2, "disagree": 0}, "on_each_pair's_order": {"agree": 1, "disagree": 0}}, "HSE06 against r²SCAN": {"on_each_member's_sign": {"agree": 2, "disagree": 0}, "on_each_pair's_order": {"agree": 1, "disagree": 0}, "mean_difference": 0.02, "mean_absolute_difference_as_percent_of_the_mean_size": 4.7, "mean_absolute_difference_in_changes_between_members_as_percent_of_their_mean_size": 0.0}, "PBEsol against r²SCAN": {"on_each_member's_sign": {"agree": 2, "disagree": 0}, "on_each_pair's_order": {"agree": 1, "disagree": 0}, "mean_difference": -0.07, "mean_absolute_difference_as_percent_of_the_mean_size": 16.5, "mean_absolute_difference_in_changes_between_members_as_percent_of_their_mean_size": 3.6}}}, {"quantity": "Cl 2p3/2 binding energy from the clean face's vacuum level, in eV", "methods_and_checks": ["Plane-wave PAW DFT in VASP 6.6.1, as the difference of total energies with and without a core hole, corrected on a surface for the hole's periodic images. Each functional takes the same structure, which r²SCAN+rVV10 in our DFT code relaxed, mostly from a learned potential's proposal. Each element's binding energies are tied to one measured line, so the functionals' agreement on their size shows little, and it's their changes between members that test them. The runs have a frozen core, and on our test molecules r²SCAN's 2p shifts of Al, Si, P and S were on average 6 to 7% larger than all-electron PySCF's, by up to 0.6 eV, and some metals' were off by as large a share or more. A small shift whose initial- and final-state parts nearly cancel can be off by a larger one. A member with unlike atoms of an element gives the sort that its note names. Unless the quantity names an element, that atom can be of another element from one member to the next, as the one that binds comes first. Outside metals each face has its own zero, its vacuum level, so a change of binding energy between faces includes that of their potentials, and spectra wouldn't show it as it stands. Members can differ in their site and coverage, and their own records have the known errors."], "members": [{"member": "hydroxylated monoclinic HfO₂(-111), with 2.3 terminal OH and 2.3 bridging OH per nm²", "note": "2p3/2 of Cl in SiMe3Cl, bonded to Si, and to Hf of the surface; its sort is unchecked against measurements", "r²SCAN": 205.27, "HSE06": 205.26, "PBEsol": 205.2}, {"member": "amorphous HfO₂ with 6.7 OH per nm²", "note": "2p3/2 of Cl in SiMe3Cl, bonded to Si, and to Hf of the surface; its sort is unchecked against measurements", "r²SCAN": 204.66, "HSE06": 204.65, "PBEsol": 204.56}], "agreement": {"margin": 0.1, "all methods": {"on_each_member's_sign": {"agree": 2, "disagree": 0}, "on_each_pair's_order": {"agree": 1, "disagree": 0}}, "HSE06 against r²SCAN": {"on_each_member's_sign": {"agree": 2, "disagree": 0}, "on_each_pair's_order": {"agree": 1, "disagree": 0}, "mean_difference": -0.01, "mean_absolute_difference_as_percent_of_the_mean_size": 0.0, "mean_absolute_difference_in_changes_between_members_as_percent_of_their_mean_size": 0.0}, "PBEsol against r²SCAN": {"on_each_member's_sign": {"agree": 2, "disagree": 0}, "on_each_pair's_order": {"agree": 1, "disagree": 0}, "mean_difference": -0.085, "mean_absolute_difference_as_percent_of_the_mean_size": 0.0, "mean_absolute_difference_in_changes_between_members_as_percent_of_their_mean_size": 4.9}}}, {"quantity": "shift from free SiMe3Cl's Cl bonded to Si, in eV", "methods_and_checks": ["Plane-wave PAW DFT in VASP 6.6.1, as the difference of total energies with and without a core hole, corrected on a surface for the hole's periodic images. Each functional takes the same structure, which r²SCAN+rVV10 in our DFT code relaxed, mostly from a learned potential's proposal. Each element's binding energies are tied to one measured line, so the functionals' agreement on their size shows little, and it's their changes between members that test them. The runs have a frozen core, and on our test molecules r²SCAN's 2p shifts of Al, Si, P and S were on average 6 to 7% larger than all-electron PySCF's, by up to 0.6 eV, and some metals' were off by as large a share or more. A small shift whose initial- and final-state parts nearly cancel can be off by a larger one. A member with unlike atoms of an element gives the sort that its note names. Unless the quantity names an element, that atom can be of another element from one member to the next, as the one that binds comes first. Outside metals each face has its own zero, its vacuum level, so a change of binding energy between faces includes that of their potentials, and spectra wouldn't show it as it stands. Members can differ in their site and coverage, and their own records have the known errors."], "members": [{"member": "hydroxylated monoclinic HfO₂(-111), with 2.3 terminal OH and 2.3 bridging OH per nm²", "note": "2p3/2 of Cl in SiMe3Cl, bonded to Si, and to Hf of the surface; counted from free SiMe3Cl's Cl bonded to Si; its sort is unchecked against measurements", "r²SCAN": -0.05, "HSE06": -0.04, "PBEsol": -0.12}, {"member": "amorphous HfO₂ with 6.7 OH per nm²", "note": "2p3/2 of Cl in SiMe3Cl, bonded to Si, and to Hf of the surface; counted from free SiMe3Cl's Cl bonded to Si; its sort is unchecked against measurements", "r²SCAN": -0.66, "HSE06": -0.65, "PBEsol": -0.76}], "agreement": {"margin": 0.1, "all methods": {"on_each_member's_sign": {"agree": 1, "disagree": 0, "too_close_to_tell": 1}, "on_each_pair's_order": {"agree": 1, "disagree": 0}}, "HSE06 against r²SCAN": {"on_each_member's_sign": {"agree": 1, "disagree": 0, "too_close_to_tell": 1}, "on_each_pair's_order": {"agree": 1, "disagree": 0}, "mean_difference": 0.01, "mean_absolute_difference_as_percent_of_the_mean_size": 2.8, "mean_absolute_difference_in_changes_between_members_as_percent_of_their_mean_size": 0.0}, "PBEsol against r²SCAN": {"on_each_member's_sign": {"agree": 1, "disagree": 0, "too_close_to_tell": 1}, "on_each_pair's_order": {"agree": 1, "disagree": 0}, "mean_difference": -0.085, "mean_absolute_difference_as_percent_of_the_mean_size": 23.9, "mean_absolute_difference_in_changes_between_members_as_percent_of_their_mean_size": 4.9}}}, {"quantity": "C 1s binding energy from the clean face's vacuum level, in eV", "methods_and_checks": ["Plane-wave PAW DFT in VASP 6.6.1, as the difference of total energies with and without a core hole, corrected on a surface for the hole's periodic images. Each functional takes the same structure, which r²SCAN+rVV10 in our DFT code relaxed, mostly from a learned potential's proposal. Each element's binding energies are tied to one measured line, so the functionals' agreement on their size shows little, and it's their changes between members that test them. The runs have a frozen core, and on our test molecules r²SCAN's 2p shifts of Al, Si, P and S were on average 6 to 7% larger than all-electron PySCF's, by up to 0.6 eV, and some metals' were off by as large a share or more. A small shift whose initial- and final-state parts nearly cancel can be off by a larger one. A member with unlike atoms of an element gives the sort that its note names. Unless the quantity names an element, that atom can be of another element from one member to the next, as the one that binds comes first. Outside metals each face has its own zero, its vacuum level, so a change of binding energy between faces includes that of their potentials, and spectra wouldn't show it as it stands. Members can differ in their site and coverage, and their own records have the known errors."], "members": [{"member": "hydroxylated monoclinic HfO₂(-111), with 2.3 terminal OH and 2.3 bridging OH per nm²", "note": "1s of C in SiMe3Cl, bonded to 3 H and Si; its sort is unchecked against measurements", "r²SCAN": 289.53, "HSE06": 289.57, "PBEsol": 289.51}, {"member": "amorphous HfO₂ with 6.7 OH per nm²", "note": "1s of C in SiMe3Cl, bonded to 3 H and Si; its sort is unchecked against measurements", "r²SCAN": 289.2, "HSE06": 289.24, "PBEsol": 289.18}], "agreement": {"margin": 0.1, "all methods": {"on_each_member's_sign": {"agree": 2, "disagree": 0}, "on_each_pair's_order": {"agree": 1, "disagree": 0}}, "HSE06 against r²SCAN": {"on_each_member's_sign": {"agree": 2, "disagree": 0}, "on_each_pair's_order": {"agree": 1, "disagree": 0}, "mean_difference": 0.04, "mean_absolute_difference_as_percent_of_the_mean_size": 0.0, "mean_absolute_difference_in_changes_between_members_as_percent_of_their_mean_size": 0.0}, "PBEsol against r²SCAN": {"on_each_member's_sign": {"agree": 2, "disagree": 0}, "on_each_pair's_order": {"agree": 1, "disagree": 0}, "mean_difference": -0.02, "mean_absolute_difference_as_percent_of_the_mean_size": 0.0, "mean_absolute_difference_in_changes_between_members_as_percent_of_their_mean_size": 0.0}}}, {"quantity": "shift from free SiMe3Cl's C bonded to 3 H and Si, in eV", "methods_and_checks": ["Plane-wave PAW DFT in VASP 6.6.1, as the difference of total energies with and without a core hole, corrected on a surface for the hole's periodic images. Each functional takes the same structure, which r²SCAN+rVV10 in our DFT code relaxed, mostly from a learned potential's proposal. Each element's binding energies are tied to one measured line, so the functionals' agreement on their size shows little, and it's their changes between members that test them. The runs have a frozen core, and on our test molecules r²SCAN's 2p shifts of Al, Si, P and S were on average 6 to 7% larger than all-electron PySCF's, by up to 0.6 eV, and some metals' were off by as large a share or more. A small shift whose initial- and final-state parts nearly cancel can be off by a larger one. A member with unlike atoms of an element gives the sort that its note names. Unless the quantity names an element, that atom can be of another element from one member to the next, as the one that binds comes first. Outside metals each face has its own zero, its vacuum level, so a change of binding energy between faces includes that of their potentials, and spectra wouldn't show it as it stands. Members can differ in their site and coverage, and their own records have the known errors."], "members": [{"member": "hydroxylated monoclinic HfO₂(-111), with 2.3 terminal OH and 2.3 bridging OH per nm²", "note": "1s of C in SiMe3Cl, bonded to 3 H and Si; counted from free SiMe3Cl's C bonded to 3 H and Si; its sort is unchecked against measurements", "r²SCAN": -0.62, "HSE06": -0.6, "PBEsol": -0.68}, {"member": "amorphous HfO₂ with 6.7 OH per nm²", "note": "1s of C in SiMe3Cl, bonded to 3 H and Si; counted from free SiMe3Cl's C bonded to 3 H and Si; its sort is unchecked against measurements", "r²SCAN": -0.95, "HSE06": -0.93, "PBEsol": -1.02}], "agreement": {"margin": 0.1, "all methods": {"on_each_member's_sign": {"agree": 2, "disagree": 0}, "on_each_pair's_order": {"agree": 1, "disagree": 0}}, "HSE06 against r²SCAN": {"on_each_member's_sign": {"agree": 2, "disagree": 0}, "on_each_pair's_order": {"agree": 1, "disagree": 0}, "mean_difference": 0.02, "mean_absolute_difference_as_percent_of_the_mean_size": 2.5, "mean_absolute_difference_in_changes_between_members_as_percent_of_their_mean_size": 0.0}, "PBEsol against r²SCAN": {"on_each_member's_sign": {"agree": 2, "disagree": 0}, "on_each_pair's_order": {"agree": 1, "disagree": 0}, "mean_difference": -0.065, "mean_absolute_difference_as_percent_of_the_mean_size": 8.3, "mean_absolute_difference_in_changes_between_members_as_percent_of_their_mean_size": 3.0}}}, {"quantity": "shift from the substrate's own line, of a surface atom that the species has changed, in eV", "methods_and_checks": ["Plane-wave PAW DFT in VASP 6.6.1, as the difference of total energies with and without a core hole, corrected on a surface for the hole's periodic images. Each functional takes the same structure, which r²SCAN+rVV10 in our DFT code relaxed, mostly from a learned potential's proposal. Each element's binding energies are tied to one measured line, so the functionals' agreement on their size shows little, and it's their changes between members that test them. The runs have a frozen core, and on our test molecules r²SCAN's 2p shifts of Al, Si, P and S were on average 6 to 7% larger than all-electron PySCF's, by up to 0.6 eV, and some metals' were off by as large a share or more. A small shift whose initial- and final-state parts nearly cancel can be off by a larger one. A member with unlike atoms of an element gives the sort that its note names. Unless the quantity names an element, that atom can be of another element from one member to the next, as the one that binds comes first. Outside metals each face has its own zero, its vacuum level, so a change of binding energy between faces includes that of their potentials, and spectra wouldn't show it as it stands. Members can differ in their site and coverage, and their own records have the known errors."], "members": [{"member": "hydroxylated monoclinic HfO₂(-111), with 2.3 terminal OH and 2.3 bridging OH per nm²", "note": "4f7/2 of surface Hf bonded to 6 O, and to Cl of the species; its sort is unchecked against measurements", "r²SCAN": 0.29, "HSE06": 0.32, "PBEsol": 0.27}, {"member": "amorphous HfO₂ with 6.7 OH per nm²", "note": "4f7/2 of surface Hf bonded to 6 O, and to Cl of the species; its sort is unchecked against measurements", "r²SCAN": 0.27, "HSE06": 0.29, "PBEsol": 0.24}], "agreement": {"margin": 0.1, "all methods": {"on_each_member's_sign": {"agree": 2, "disagree": 0}, "on_each_pair's_order": {"agree": 0, "disagree": 0, "too_close_to_tell": 1}}, "HSE06 against r²SCAN": {"on_each_member's_sign": {"agree": 2, "disagree": 0}, "on_each_pair's_order": {"agree": 0, "disagree": 0, "too_close_to_tell": 1}, "mean_difference": 0.025, "mean_absolute_difference_as_percent_of_the_mean_size": 8.9, "mean_absolute_difference_in_changes_between_members_as_percent_of_their_mean_size": null}, "PBEsol against r²SCAN": {"on_each_member's_sign": {"agree": 2, "disagree": 0}, "on_each_pair's_order": {"agree": 0, "disagree": 0, "too_close_to_tell": 1}, "mean_difference": -0.025, "mean_absolute_difference_as_percent_of_the_mean_size": 8.9, "mean_absolute_difference_in_changes_between_members_as_percent_of_their_mean_size": null}}}]}